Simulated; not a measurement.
{"formula": "YGa", "space_group": "Pm-3m", "property": "plasma frequency and Fermi velocity", "method": {"name": "r²SCAN", "program": "The DFT code and BoltzTraP2 26.3.1", "known_error": "In our tests on 28 metals, its plasma frequencies missed the measured ones by 13% in the median and were mostly too high, most of all in the magnets Fe and FeSn, at 1.7 and 2.6 times the measured."}, "notes": ["BoltzTraP2 interpolated the bands from 168 irreducible k-points. The sums over the Fermi surface are at 300 K, without spin–orbit coupling. The plasma frequency is Drude's, unscreened. All electrons are taken to have one mean free path λ, which isn't calculated. Correlations that make electrons heavier are left out."], "structure": {"cell": {"a": 3.566}, "sites": [["Y", "1a", 0, 0, 0], ["Ga", "1b", 0.5, 0.5, 0.5]], "relaxed_in": "r²SCAN", "starting_structure": "a calculated one from the Alexandria database"}, "values": {"plasma_frequency_eV": 4.26, "rms_fermi_velocity_1e5_m_per_s": 6.46, "resistivity_times_mean_free_path_1e-16_ohm_m2": 19.5}, "ground_state": {"method": "r²SCAN", "program": "dft", "energy_above_hull_meV_per_atom": 118, "magnetic_order": "none"}, "notes_on_the_results": {"notes": ["On their own k-mesh, these sums have 0.38 states per eV and atom at the Fermi level.", "The remaining notes are on the crystal's structure and ground state.", "The crystal lies 118 meV per atom above another structure of this formula, a measured one (COD 2310244) in space group Cmcm."]}, "run_times": {"this_property": ["r²SCAN single point with band energies, 3 runs (2 atoms, 11×11×11 k-mesh): from 7 s (bands at 168 k-points) to 9 s (bands at 320 k-points) on 4 vCPUs (Intel Xeon), summing to 24 s.", "BoltzTraP2, band interpolation and Boltzmann transport, 2 runs (2 atoms, 3 bands): 8 s (168 irreducible k-points) and 9 s (70 irreducible k-points) on 4 vCPUs (AMD EPYC).", "Together these used 2.7 vCPU-minutes."]}}